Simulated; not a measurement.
{"formula": "Mn2Ni3As", "space_group": "R-3m", "property": "plasma frequency and Fermi velocity", "method": {"name": "r²SCAN", "program": "The DFT code and BoltzTraP2 26.3.1", "known_error": "In our tests on 28 metals, its plasma frequencies missed the measured ones by 13% in the median and were mostly too high, most of all in the magnets Fe and FeSn, at 1.7 and 2.6 times the measured."}, "notes": ["BoltzTraP2 interpolated the bands from 781 irreducible k-points. The sums over the Fermi surface are at 300 K, without spin–orbit coupling. The plasma frequency is Drude's, unscreened. All electrons are taken to have one mean free path λ, which isn't calculated. Correlations that make electrons heavier are left out.", "These are the figures of the magnetic order that is given, and can change much with that order.", "The remaining notes are on the crystal's structure and ground state.", "r²SCAN can give a metal moments that are too large, or that the real one lacks, and can choose the wrong order.", "r²SCAN's large moments on Mn made several metals' volumes over 5% too large in our tests."], "caution": "The crystal's structure or ground state is in some doubt; see the notes after the results.", "structure": {"cell": {"a": 4.872, "c": 11.074}, "sites": [["Mn", "6c", 0, 0, 0.3762], ["Ni", "9d", 0.5, 0, 0.5], ["As", "3a", 0, 0, 0]], "relaxed_in": "r²SCAN", "starting_structure": "a calculated one from the Alexandria database"}, "values": {"plasma_frequency_eV": 4.41, "rms_fermi_velocity_1e5_m_per_s": 5.41, "resistivity_times_mean_free_path_1e-16_ohm_m2": 14.4, "lowest_plasma_frequency_eV": 3.42, "highest_plasma_frequency_eV": 5.91, "resistivity_times_mean_free_path_along_best_axis_1e-16_ohm_m2": 8.45, "resistivity_times_mean_free_path_along_worst_axis_1e-16_ohm_m2": 22.3, "spin_polarisation_of_current_percent": -3}, "ground_state": {"method": "r²SCAN", "program": "dft", "energy_above_hull_meV_per_atom": 15, "magnetic_order": "ferromagnetic", "kind_of_order_is_decided_in_this_method": false}, "notes_on_the_results": {"notes": ["The plasma frequency is 3.42 eV in the ab plane and 5.91 along c, with a root mean square of 4.41.", "The resistivity times λ is 22.3 × 10⁻¹⁶ Ω m² in the ab plane and 8.45 along c, with a harmonic mean of 14.4.", "The mean plasma frequency is 3.07 eV for the majority spin and 3.17 eV for the minority spin, which add in squares. In these sums the two spins have 0.12 and 0.20 states per eV and atom, with root-mean-square velocities of 6.20 and 4.89 × 10⁵ m/s. With one relaxation time, the current's spin polarisation is 3%, in favour of the minority spin.", "The remaining notes are on the crystal's structure and ground state.", "The magnetic order is undecided, since the lowest states are too close to rank with confidence."]}, "run_times": {"this_property": ["r²SCAN single point with band energies, 6 runs (6 atoms, 11×11×11 k-mesh, spin-polarised): from 9 s (bands at 116 k-points) to 18 s (bands at 320 k-points) on 16 vCPUs, summing to 83 s.", "BoltzTraP2, band interpolation and Boltzmann transport, 3 runs (6 atoms, 7 bands): from 10 s (116 irreducible k-points) to 11 s (781 irreducible k-points) on 4 vCPUs (AMD EPYC), summing to 31 s.", "Together these used 24 vCPU-minutes."]}}